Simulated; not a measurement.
{"formula": "Y3MgAg4", "space_group": "P4/mmm", "property": "electric field gradients and quadrupole couplings", "method": {"name": "r²SCAN", "program": "dft", "known_error": "In our tests on 74 crystals, 83 quadrupole couplings of various elements lay typically 10% from the measured ones, and within 25% four times in five, though small ones can be far off."}, "notes": ["The gradients are for atoms at rest. Vzz is the tensor's principal value of largest size. A coupling is the size of eQVzz/h, for the isotope's tabulated quadrupole moment Q (Stone, IAEA, INDC(NDS)-0833, 2021). A site's number counts its element's sites in the structure's order."], "caution": "Some of these results are doubtful; see the notes after them.", "structure": {"cell": {"a": 5.015, "c": 7.177}, "sites": [["Y", "1a", 0, 0, 0], ["Y", "1b", 0, 0, 0.5], ["Y", "1c", 0.5, 0.5, 0], ["Mg", "1d", 0.5, 0.5, 0.5], ["Ag", "4i", 0, 0.5, 0.2581]], "relaxed_in": "r²SCAN", "starting_structure": "a calculated one from the Alexandria database"}, "values": {"sites": {"Y1": {"Vzz_1e21_V_per_m2": -1.58, "asymmetry": 0.0}, "Y2": {"Vzz_1e21_V_per_m2": null}, "Y3": {"Vzz_1e21_V_per_m2": -0.59, "asymmetry": 0.0}, "Mg": {"Vzz_1e21_V_per_m2": 0.28, "asymmetry": 0.0, "Vzz_axis": "along c", "isotope": "25Mg", "quadrupole_coupling_size_MHz": 1.35, "highest_NQR_line_MHz": 0.405}, "Ag": {"Vzz_1e21_V_per_m2": 1.69, "asymmetry": 0.55}}}, "ground_state": {"method": "r²SCAN", "program": "dft", "energy_above_hull_meV_per_atom": 34, "magnetic_order": "none"}, "notes_on_the_results": {"notes": ["In 10²¹ V/m², Vzz comes out as +0.13 (asymmetry 0.00) at Y2. That isn't given as a value, since it changes much with the k-points.", "At Y1, Y3 and Ag, a coarser mesh of k-points may change the gradient by up to a quarter, or by 0.04 × 10²¹ V/m² where it is small."]}, "run_times": {"this_property": ["r²SCAN single point with electric field gradients (8 atoms, 2,048 k-points): 15 s on 16 vCPUs (AMD EPYC).", "r²SCAN single point with electric field gradients (8 atoms, 972 k-points): 19 s on 4 vCPUs (AMD EPYC).", "Together these used 5.3 vCPU-minutes."]}}